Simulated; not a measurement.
{"formula": "SrZn2Al", "space_group": "Cmcm", "property": "optical response and colour of a metal", "method": {"name": "r²SCAN", "program": "dft", "known_error": "In our tests on 21 metals, its reflectance near 633 nm missed the measured one by 4 percentage points in the median, but by 19 to 28 in copper, TiN and AuAl₂, and in an earlier test by 38 in VN."}, "notes": ["The spectrum is that of independent particles, without local fields or spin–orbit coupling. The free electrons' damping isn't calculated, but taken as 0.1 eV. The transitions between bands are smeared by 0.1 eV, and their lifetimes, which would smooth peaks and dips, are left out.", "A reflectance is a flat surface's at normal incidence, and the colour is that of its mirror reflection in daylight. They and ε are means over polarisations. The film is free-standing and has that mean ε, and the sunlight is AM1.5G. The sphere is far smaller than the wavelength, and a value for a range is a mean over photon energy. The dip is the lowest clear local minimum from 390 to 750 nm, and its place is only rough.", "The lowest plasmon is taken as the first energy at which ε₁ rises through zero with an ε₂ under 2, or under 5 if that zero is sharp. The strongest peak of energy loss can lie far higher. Over 8 eV ε₁ often grazes zero, so the plasmon can be many eV wide, and another zero could have counted. Its energy hasn't been tested against measurement."], "values": {"unscreened_plasma_energy_of_free_electrons_eV": 4.41, "least_unscreened_plasma_energy_over_polarisations_eV": 3.64, "polarisation_of_plasmon_and_onset": "along a", "lowest_plasmon_eV": 11.07, "interband_onset_eV": null, "reflectance_percent": {"450 nm": 59, "550 nm": 53, "633 nm": 53, "650 nm": 54}, "permittivity_at_633_nm": {"ε1": -1.6, "ε2": 18}, "dip_in_reflectance": {"wavelength_nm": 610, "reflectance_percent": 52}, "interband_ε2": {"0.5 eV": 45, "0.75 eV": 29, "1 eV": 22, "1.25 eV": 21, "1.5 eV": 25, "2 eV": 18, "3 eV": 13, "5 eV": 3.7}, "plasmonic_quality_−ε1/ε2_at_633_nm": 0.09, "colour_CIELAB": {"L*": 78, "a*": 1, "b*": -5, "C*": 5}, "sunlight_absorbed_by_an_opaque_piece_percent": 41, "daylight_through_a_10_nm_film_percent": 22, "width_of_hyperbolic_range_eV": 0.0, "absorption_of_a_small_sphere_in_water_um2_per_um3": {"400 to 700 nm": 14, "700 to 1350 nm": 6.1}, "mean_interband_ε2_from_800_to_2500_nm": 26}, "structure": {"cell": {"a": 4.301, "b": 11.744, "c": 7.065}, "sites": [["Sr", "4c", 0, 0.0578, 0.25], ["Zn", "8f", 0, 0.3391, 0.067], ["Al", "4c", 0, 0.7744, 0.25]], "relaxed_in": "r²SCAN", "starting_structure": "a calculated one from the Alexandria database"}, "ground_state": {"method": "r²SCAN", "program": "dft", "energy_above_hull_meV_per_atom": 65, "magnetic_order": "none"}, "notes_on_the_results": {"notes": ["The free electrons' plasma energy is 4.41 eV (4.9 along a, 3.6 along b and 4.6 along c). The plasmon is given for light polarised along a, where the crystal conducts best. That polarisation's ε₁ first rises through zero at 1.13 eV, but with an ε₂ of 19 that is too damped to count as a plasmon. The lowest zero that is sharp, or has little loss, is the plasmon at 11.07 eV.", "For light polarised along a, the ε₂ of the transitions between bands is already over 1 at 0.3 eV, the lowest energy that is looked at, so no onset is given. A clear window, in which it stays under 1 just above the plasmon, is looked for only where the plasmon lies under 5 eV.", "At 633 nm, by axis, ε is −4.3 + 23i along a, −1.2 + 13i along b and 0.72 + 18i along c. Depending on the polarisation, it reflects 59% along a, 49% along b and 51% along c, a contrast of 10 points.", "The absorption of a small sphere of it in water has no strong, clear peak between 0.5 and 5 eV, but rises to 155 μm² per μm³ by 5 eV. The sphere's plasmon needs ε₁ near −3.5 and a small ε₂.", "From 1.95 eV to 2.96 eV, ε₁ is negative for one polarisation and positive for another, and that is the widest of several such stretches. But to count as hyperbolic it has to be larger in size than ε₂ in both, and no such range is 0.05 eV wide. Within that stretch it comes nearest at 2.56 eV, where ε is −5.4 + 20i along a, 2.8 + 12i along b and −13 + 24i along c."]}, "run_times": {"this_property": ["r²SCAN single point with independent-particle optics (8 atoms, 320 k-points, 80-point k-mesh for the optics, 100 bands, k·p interpolation between the k-points): 1.7 min on 4 vCPUs (Intel Xeon)."]}}